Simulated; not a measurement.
{"material": "amorphous SiO₂/largely crystalline HfO₂ with an oxide layer of Nb, at 10.9×10¹⁴ cations/cm²", "family": "thinner and thicker dipole layers between amorphous silica and largely crystalline hafnia", "design": {"dopant": "Nb", "codopant": null, "share": 50, "cations": 12}, "added_cations_1e14_per_cm2": {"Nb": 10.88}, "method": "Learned potentials made this structure. NEP89 quenched the two films, and PET-MAD relaxed them, and then, with every mass set to 25 u, melted the middle of the stack at 5000 K, held it at 3200 K for 4.5 ps, cooled it to 1400 K in 9 ps and then to 100 K, and relaxed it. r²SCAN at 500 eV (PAW, Γ point, dipole correction) then relaxed it for up to 12 steps, towards 0.12 eV/Å. Atoms tagged 0 stayed where the potentials put them, and those tagged 2 moved as one body. The undoped stacks' and crystalline oxides' values were calculated beforehand in the DFT code, with the same PAW files. A threshold shift is the vacuum step of a blank, which is the same stack with a layer of HfO₂, less this stack's. The blank's layer has as many cations as this one. What HSE06 adds to the blank is taken from a blank with eight. No cell was tested for whether bonds still join the silica to the hafnia.", "check_against_measurements": "At this dose the method failed its check. With La, Al and Y, mean shifts from the blank were 0.37 V off, where predicting no shift gives 0.29, though the three came out in the measured order. From the stack with no layer, which wasn't the check's zero, they were 0.20 V off. The measured values were interpolated or scaled from other doses, and the other elements and quantities are unchecked at this one. No measured shift was compared for Nb.", "limits": "There is no silicon channel, gate metal or fixed charge, and the layer was put at the interface by hand. The potentials have no explicit long-range electrostatics. PET-MAD's energies favour large dipoles more than r²SCAN's do, so it probably exaggerates differences between layers. The slab's free faces can set its gap. The melt's height is fixed by an assumed volume for each oxide, which the added thickness mostly repeats.", "note": "This is one small glass. Its step scatters from glass to glass by 0.6 to 1.2 V, depending on the layer, so only the mean of many is a prediction. A state's shares are as the DFT code divides it among the atoms, and another division would give other shares.", "zero_of_the_shifts": "The blank only adds HfO₂ to HfO₂, which should shift nothing, yet its vacuum step lies 0.41 ± 0.05 V from that of the stack with no layer, for an unknown cause. So the zero of these shifts is unsure by about that much, and those from the blank were mostly more negative than the measured ones.", "threshold_shift_of_all_cells_V": {"mean": -0.447, "standard_error": 0.063, "cells": 127, "mean_from_the_stack_with_no_layer": -0.03}, "r2SCAN": {"vacuum_step_hafnia_less_silica_eV": -0.956, "slab_gap_eV": 2.833, "highest_filled_state_shares": {"O": 0.95, "Si": 0.0, "Hf": 0.04, "Nb": 0.01}, "lowest_empty_state_shares": {"O": 0.31, "Si": 0.02, "Hf": 0.0, "Nb": 0.68}, "threshold_shift_V": -0.873, "largest_force_left_eV_per_angstrom": 0.082, "dopants": {"Nb": {"effective_coordination_number": 4.49, "oxygen_bond_angstrom": 1.904, "share_of_its_oxygens_on_Si": 0.33, "share_of_its_oxygens_on_Hf": 0.4}}, "Si_O_Si_bridges": 41, "oxygens_on_one_Si": 14, "O_O_bonds": 0}, "structure_from_the_learned_potentials": {"cell_angstrom": [10.5, 10.5, 31.0], "elements": "O Si O O O O Si O O O Si O O O Si O O Si O Si O Si O O O Si O Si Si O Si Si O O O O Si O O O O O Si O O O O O Si Si Si Si O O O O O O O O Si O O Si Si Si O O Si O Si O O Hf O Hf Hf Hf Hf O Hf O Hf Hf O O Hf O Hf O Hf O Hf O O Hf O O O Hf O Hf O O O O O O O O O O Hf O O O O O O O O O O O Hf Hf Hf O Hf O O Hf O O O O Hf O Hf O Hf O O O O O O Nb O Nb O O O O Nb O O Nb O Nb O O O O Nb O Nb O O O Nb O O Nb Nb O O O O O Nb O O O Nb O", "tags": "010100001001101001000101011101000010001111011110110101011011111010010011112211221221121212112222111112212221122121222111122212211112121112222121111111111111111111111111111111111111111111", "positions_angstrom": [[2.121, 7.28, 5.051], [6.628, 8.91, 9.695], [10.264, 1.556, 7.786], [2.86, 2.691, 11.837], [2.691, 8.242, 7.54], [8.355, 8.876, 6.605], [4.831, 10.38, 5.934], [0.05, 10.174, 5.825], [5.202, 1.387, 11.201], [6.27, 8.581, 8.173], [0.687, 0.964, 6.562], [0.884, 1.018, 12.122], [1.35, 2.355, 9.752], [10.127, 7.461, 5.422], [0.223, 10.235, 12.834], [0.096, 8.623, 7.838], [5.405, 4.219, 6.2], [4.89, 5.272, 9.959], [1.073, 3.748, 7.39], [0.381, 2.865, 8.545], [3.674, 9.359, 5.356], [10.124, 4.545, 10.684], [3.021, 3.514, 5.528], [7.608, 10.178, 9.988], [0.8, 4.905, 5.067], [4.429, 2.81, 11.486], [4.533, 3.719, 10.167], [4.344, 0.032, 10.867], [0.868, 6.426, 5.634], [1.018, 5.298, 10.37], [1.425, 3.586, 5.815], [3.498, 0.993, 8.157], [4.831, 1.484, 5.46], [4.603, 10.494, 7.527], [5.204, 9.245, 10.414], [6.742, 6.724, 6.443], [9.913, 8.779, 6.375], [4.023, 2.496, 7.759], [3.347, 0.547, 9.692], [4.709, 4.643, 15.815], [8.07, 1.497, 11.869], [8.881, 5.501, 11.127], [6.857, 8.356, 6.687], [3.603, 6.13, 10.474], [1.817, 6.712, 12.416], [9.736, 3.766, 9.302], [5.443, 3.399, 12.64], [1.055, 6.288, 7.253], [2.04, 6.468, 10.812], [7.5, 6.365, 11.282], [1.317, 7.613, 8.143], [8.104, 10.397, 11.519], [0.813, 2.128, 5.412], [9.565, 9.763, 11.778], [2.126, 0.716, 7.305], [3.529, 10.266, 12.217], [0.135, 3.446, 11.788], [6.137, 9.443, 5.691], [6.932, 1.81, 14.612], [1.563, 7.609, 9.749], [1.324, 2.377, 11.394], [2.632, 6.151, 15.266], [2.428, 8.559, 15.226], [5.452, 5.758, 6.814], [9.366, 9.366, 15.234], [3.242, 7.932, 6.022], [4.287, 6.706, 6.207], [7.759, 9.213, 15.05], [4.372, 2.923, 6.216], [5.309, 5.519, 8.42], [3.077, 4.605, 15.536], [7.455, 7.653, 10.314], [1.158, 0.667, 19.809], [9.518, 9.027, 21.594], [2.557, 3.316, 23.928], [4.307, 4.73, 24.414], [4.136, 2.167, 19.308], [7.049, 6.855, 19.648], [4.306, 9.977, 24.428], [6.061, 5.842, 24.134], [6.226, 4.046, 21.666], [9.556, 3.312, 23.932], [0.806, 4.727, 24.414], [2.462, 3.66, 21.735], [2.768, 3.484, 14.415], [2.556, 0.59, 24.132], [9.592, 5.578, 21.156], [4.306, 8.603, 25.899], [8.586, 3.405, 18.485], [7.803, 3.354, 25.887], [2.131, 7.459, 22.093], [9.683, 3.404, 20.444], [9.558, 2.061, 25.516], [2.556, 8.564, 23.944], [4.303, 3.358, 25.885], [0.808, 9.975, 24.428], [5.949, 7.296, 15.505], [7.149, 2.226, 21.812], [0.216, 7.25, 21.808], [5.986, 1.461, 16.423], [9.414, 0.7, 21.282], [7.809, 4.728, 24.417], [0.806, 6.162, 25.945], [3.516, 1.928, 21.289], [4.307, 0.919, 25.944], [6.054, 3.317, 23.93], [6.054, 8.565, 23.944], [1.339, 9.093, 13.119], [2.85, 3.754, 19.671], [0.807, 0.917, 25.946], [0.81, 3.356, 25.885], [9.318, 1.501, 18.44], [2.557, 7.308, 25.523], [4.324, 4.281, 22.358], [7.812, 6.161, 25.948], [9.556, 0.584, 24.136], [6.059, 0.59, 24.134], [0.665, 4.632, 22.278], [10.463, 2.751, 14.971], [3.536, 0.146, 19.356], [7.998, 4.999, 19.656], [9.558, 5.84, 24.13], [9.555, 8.561, 23.943], [4.307, 6.163, 25.943], [6.2, 0.468, 21.73], [7.805, 9.975, 24.43], [6.057, 2.065, 25.515], [5.72, 6.004, 18.191], [2.511, 0.117, 21.292], [7.7, 9.781, 22.291], [9.79, 9.135, 19.508], [2.558, 2.066, 25.513], [5.665, 5.986, 20.832], [2.556, 5.842, 24.129], [5.827, 0.877, 19.822], [2.242, 3.829, 16.725], [4.093, 5.395, 19.64], [7.807, 0.916, 25.949], [9.558, 7.308, 25.523], [0.807, 8.603, 25.899], [6.059, 7.311, 25.525], [2.794, 5.856, 21.128], [7.802, 8.602, 25.901], [7.055, 2.903, 17.35], [4.808, 0.215, 14.962], [5.951, 8.6, 19.783], [2.261, 0.85, 14.565], [7.154, 2.646, 13.061], [9.772, 9.511, 16.791], [6.566, 8.336, 13.814], [10.408, 6.268, 19.35], [7.754, 5.231, 15.666], [2.811, 8.661, 20.832], [1.264, 1.155, 17.097], [6.132, 5.748, 16.373], [8.389, 7.322, 21.055], [3.061, 6.308, 18.161], [1.648, 2.298, 15.626], [0.887, 9.716, 22.321], [0.148, 0.238, 18.386], [6.199, 5.503, 10.892], [4.772, 8.425, 13.55], [7.994, 4.805, 22.316], [7.032, 9.665, 12.504], [9.755, 2.304, 21.95], [4.326, 1.89, 17.322], [3.441, 9.928, 14.088], [8.362, 3.915, 13.555], [8.219, 7.267, 17.938], [7.317, 6.883, 12.829], [10.044, 7.597, 18.147], [0.14, 5.554, 14.403], [4.394, 10.243, 22.317], [1.225, 7.297, 14.176], [2.478, 7.708, 17.126], [10.002, 8.01, 14.53], [4.091, 8.732, 17.4], [6.374, 10.337, 17.414], [1.079, 2.016, 22.083], [1.429, 8.795, 18.188], [5.088, 9.754, 18.66], [5.407, 3.658, 19.812], [9.668, 4.216, 17.058], [9.937, 0.052, 14.25], [9.48, 4.409, 15.17], [0.61, 7.012, 16.66]]}, "structure_after_r2SCAN": {"cell_angstrom": [10.5, 10.5, 31.0], "elements": "O Si O O O O Si O O O Si O O O Si O O Si O Si O Si O O O Si O Si Si O Si Si O O O O Si O O O O O Si O O O O O Si Si Si Si O O O O O O O O Si O O Si Si Si O O Si O Si O O Hf O Hf Hf Hf Hf O Hf O Hf Hf O O Hf O Hf O Hf O Hf O O Hf O O O Hf O Hf O O O O O O O O O O Hf O O O O O O O O O O O Hf Hf Hf O Hf O O Hf O O O O Hf O Hf O Hf O O O O O O Nb O Nb O O O O Nb O O Nb O Nb O O O O Nb O Nb O O O Nb O O Nb Nb O O O O O Nb O O O Nb O", "tags": "010100001001101001000101011101000010001111011110110101011011111010010011112211221221121212112222111112212221122121222111122212211112121112222121111111111111111111111111111111111111111111", "positions_angstrom": [[2.121, 7.28, 5.051], [6.659, 8.896, 9.683], [10.264, 1.556, 7.786], [2.887, 2.671, 11.801], [2.691, 8.242, 7.54], [8.355, 8.876, 6.605], [4.831, 10.38, 5.934], [0.05, 10.174, 5.825], [5.24, 1.368, 11.223], [6.27, 8.581, 8.173], [0.687, 0.964, 6.562], [0.925, 0.994, 12.08], [1.368, 2.351, 9.729], [10.127, 7.461, 5.422], [0.263, 10.196, 12.756], [0.096, 8.623, 7.838], [5.405, 4.219, 6.2], [4.917, 5.248, 9.957], [1.073, 3.748, 7.39], [0.381, 2.865, 8.545], [3.674, 9.359, 5.356], [10.146, 4.525, 10.676], [3.021, 3.514, 5.528], [7.658, 10.153, 9.915], [0.8, 4.905, 5.067], [4.457, 2.798, 11.489], [4.592, 3.689, 10.159], [4.377, 0.024, 10.85], [0.868, 6.426, 5.634], [1.032, 5.274, 10.322], [1.425, 3.586, 5.815], [3.498, 0.993, 8.157], [4.831, 1.484, 5.46], [4.603, 10.494, 7.527], [5.243, 9.246, 10.402], [6.742, 6.724, 6.443], [9.913, 8.779, 6.375], [4.023, 2.496, 7.759], [3.374, 0.559, 9.692], [4.773, 4.592, 15.714], [8.146, 1.473, 11.754], [8.915, 5.495, 11.112], [6.857, 8.356, 6.687], [3.618, 6.092, 10.458], [1.843, 6.664, 12.38], [9.729, 3.741, 9.306], [5.449, 3.384, 12.654], [1.055, 6.288, 7.253], [2.058, 6.433, 10.778], [7.534, 6.353, 11.261], [1.317, 7.613, 8.143], [8.164, 10.371, 11.445], [0.813, 2.128, 5.412], [9.623, 9.724, 11.682], [2.126, 0.716, 7.305], [3.531, 10.221, 12.165], [0.18, 3.441, 11.779], [6.137, 9.443, 5.691], [6.997, 1.697, 14.472], [1.575, 7.596, 9.746], [1.352, 2.361, 11.37], [2.691, 6.091, 15.204], [2.455, 8.486, 15.133], [5.452, 5.758, 6.814], [9.383, 9.315, 15.129], [3.242, 7.932, 6.022], [4.287, 6.706, 6.207], [7.774, 9.217, 14.986], [4.372, 2.923, 6.216], [5.309, 5.519, 8.42], [3.142, 4.543, 15.443], [7.486, 7.631, 10.28], [1.213, 0.495, 19.67], [9.599, 8.842, 21.433], [2.642, 3.124, 23.755], [4.393, 4.538, 24.241], [4.18, 2.015, 19.149], [7.11, 6.703, 19.534], [4.392, 9.786, 24.254], [6.147, 5.65, 23.961], [6.307, 3.871, 21.498], [9.641, 3.121, 23.759], [0.892, 4.536, 24.241], [2.526, 3.472, 21.582], [2.829, 3.423, 14.328], [2.642, 0.398, 23.958], [9.675, 5.401, 20.988], [4.391, 8.412, 25.726], [8.644, 3.26, 18.329], [7.889, 3.163, 25.714], [2.214, 7.285, 21.934], [9.763, 3.248, 20.262], [9.643, 1.87, 25.343], [2.642, 8.372, 23.771], [4.389, 3.166, 25.712], [0.894, 9.784, 24.254], [6.039, 7.229, 15.406], [7.208, 2.037, 21.624], [0.306, 7.075, 21.605], [6.014, 1.363, 16.268], [9.48, 0.524, 21.118], [7.894, 4.536, 24.244], [0.892, 5.97, 25.772], [3.53, 1.738, 21.104], [4.393, 0.727, 25.771], [6.14, 3.126, 23.757], [6.14, 8.374, 23.771], [1.371, 9.05, 13.049], [2.906, 3.593, 19.514], [0.893, 0.726, 25.773], [0.895, 3.165, 25.712], [9.339, 1.346, 18.31], [2.643, 7.117, 25.35], [4.405, 4.076, 22.178], [7.898, 5.97, 25.774], [9.642, 0.393, 23.963], [6.145, 0.399, 23.96], [0.733, 4.458, 22.107], [10.539, 2.68, 14.83], [3.595, -0.018, 19.153], [8.047, 4.843, 19.504], [9.644, 5.648, 23.956], [9.641, 8.37, 23.77], [4.393, 5.971, 25.77], [6.286, 0.262, 21.562], [7.891, 9.784, 24.256], [6.143, 1.874, 25.342], [5.752, 5.893, 18.078], [2.598, -0.093, 21.104], [7.784, 9.586, 22.125], [9.828, 8.964, 19.346], [2.644, 1.875, 25.34], [5.735, 5.822, 20.701], [2.641, 5.65, 23.956], [5.858, 0.726, 19.672], [2.293, 3.771, 16.63], [4.149, 5.231, 19.515], [7.893, 0.725, 25.776], [9.644, 7.116, 25.35], [0.893, 8.412, 25.726], [6.144, 7.119, 25.352], [2.865, 5.667, 21.005], [7.888, 8.41, 25.728], [7.116, 2.792, 17.185], [4.881, 0.086, 14.874], [6.076, 8.488, 19.66], [2.352, 0.804, 14.496], [7.176, 2.58, 12.945], [9.827, 9.403, 16.678], [6.58, 8.324, 13.75], [10.458, 6.103, 19.159], [7.825, 5.129, 15.561], [2.949, 8.453, 20.665], [1.278, 1.053, 16.975], [6.211, 5.676, 16.269], [8.459, 7.144, 20.928], [3.09, 6.171, 18.071], [1.702, 2.244, 15.56], [0.99, 9.514, 22.138], [0.178, 0.096, 18.25], [6.228, 5.491, 10.882], [4.79, 8.345, 13.444], [8.092, 4.6, 22.144], [7.092, 9.645, 12.432], [9.805, 2.139, 21.778], [4.353, 1.83, 17.145], [3.46, 9.846, 14.019], [8.394, 3.831, 13.449], [8.247, 7.104, 17.773], [7.372, 6.88, 12.799], [10.068, 7.449, 17.987], [0.185, 5.497, 14.273], [4.479, 10.08, 22.14], [1.227, 7.24, 14.121], [2.555, 7.576, 17.024], [9.994, 7.96, 14.411], [4.188, 8.559, 17.26], [6.432, 10.265, 17.283], [1.112, 1.854, 21.961], [1.486, 8.648, 18.066], [5.182, 9.61, 18.516], [5.469, 3.488, 19.652], [9.743, 4.082, 16.918], [9.971, 0.008, 14.167], [9.541, 4.319, 15.04], [0.645, 6.929, 16.479]]}, "run_times": ["melt and quench of 2 cells with the learned potential PET-MAD, 64 runs (186 atoms): 3,165 to 6,610 s each on 4 vCPUs (AMD EPYC, Intel Xeon).", "r²SCAN relaxation, 128 runs (186 atoms): 113 to 1,153 s each on 16 vCPUs (AMD EPYC, Intel Xeon).", "HSE06 single point, 4 runs (186 atoms): 591 to 1,228 s each on 16 vCPUs (AMD EPYC, Intel Xeon)."]}